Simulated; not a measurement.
{"formula": "CaZrIr2Al", "space_group": "I-4m2", "property": "electric field gradients and quadrupole couplings", "method": {"name": "r²SCAN", "program": "dft", "known_error": "These runs use's own PAW data, which differ from the ground state's."}, "notes": ["The gradients are for atoms at rest. Vzz is the tensor's principal value of largest size. A coupling is the size of eQVzz/h, for the isotope's tabulated quadrupole moment Q (Stone, IAEA, INDC(NDS)-0833, 2021).", "Spin–orbit coupling is left out, which can move the gradients at and beside Ir. In our tests it moved some heavy elements' by next to nothing, and Bi's in Bi₂Se₃ by over half."], "caution": "Some of these results are doubtful; see the notes after them.", "values": {"sites": {"Ca": {"Vzz_1e21_V_per_m2": 2.69, "asymmetry": 0.0, "isotope": "43Ca", "quadrupole_coupling_size_MHz": 2.66, "highest_NQR_line_MHz": 0.569}, "Zr": {"Vzz_1e21_V_per_m2": 5.35, "asymmetry": 0.0, "isotope": "91Zr", "quadrupole_coupling_size_MHz": 22.8, "highest_NQR_line_MHz": 6.83}, "Ir": {"Vzz_1e21_V_per_m2": -20.0, "asymmetry": 0.77, "Vzz_axis": "along c (towards a neighbouring Ir)", "isotope": "191Ir", "quadrupole_coupling_size_MHz": 395, "highest_NQR_line_MHz": 216}, "Al": {"Vzz_1e21_V_per_m2": 0.9, "asymmetry": 0.0, "isotope": "27Al", "quadrupole_coupling_size_MHz": 3.2, "highest_NQR_line_MHz": 0.96}}}, "structure": {"cell": {"a": 4.217, "c": 11.363}, "sites": [["Ca", "2a", 0, 0, 0], ["Zr", "2c", 0, 0.5, 0.25], ["Ir", "4e", 0, 0, 0.3877], ["Al", "2d", 0, 0.5, 0.75]], "relaxed_in": "r²SCAN", "starting_structure": "a calculated one from the Alexandria database"}, "ground_state": {"method": "r²SCAN", "program": "dft", "energy_above_hull_meV_per_atom": 27, "magnetic_order": "none"}, "notes_on_the_results": {"notes": ["By Löwdin's projections in the DFT code, Ir's d orbitals hold 8.14 electrons, and dxy + dx²−y² − (dxz + dyz)/2 − dz² is +0.18, with z along the axis of Vzz. These counts move charge from anions to cations, so they compare only between sites with like neighbours, and to about 0.03 electron. A positive imbalance makes Vzz more positive, but uneven p orbitals, which aren't counted, often outweigh it.", "The gradient at Ir is less sure than the known error says.", "At Ca, Zr and Al, a coarser mesh of k-points may change the gradient by up to a quarter, or by 0.04 × 10²¹ V/m² where it is small."]}, "run_times": {"this_property": ["r²SCAN single point with electric field gradients (5 atoms, 4,000 k-points): 81 s on 4 vCPUs (Intel Xeon).", "r²SCAN single point with electric field gradients on a coarser k-mesh as a check (5 atoms, 1,944 k-points): 65 s on 4 vCPUs (Intel Xeon).", "r²SCAN single point (5 atoms, 864 k-points): 15 s on 4 vCPUs (AMD EPYC).", "Together these used 11 vCPU-minutes."]}}